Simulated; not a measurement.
{"capacitor": "A film of polar (Pca2₁) Hf₀.₅Zr₀.₅O₂ (001), 8 cation planes thick, at the polar bulk's lattice, between Mo(110) electrodes, with Mg in place of all the outermost cations and 1 O removed for each outermost cation at the top face", "model": "It's a periodic stack at 0 K, which starts as one domain with abrupt, coherent interfaces, though the search may move their outermost anions. One slab of the electrode joins the film's top to the next image's bottom, which shorts the capacitor. The cell's area is 79.2 Å², each plane has 6 of the film's cations, and the electrodes are strained onto it. The alloy is one ordered arrangement, with the same composition in every layer, so its gap can differ from a random alloy's. Unless a change is named, the film starts stoichiometric, with each face ending in half of a plane of O, one for each outermost cation. Polarisation is counted from the cubic fluorite's, with every O kept between its two planes of cations.", "method": "Plane-wave PAW DFT in VASP 6.6.1 at 520 eV, with 2 irreducible k-points, Gaussian smearing of 0.15 eV and no spin. For each face the learned potential PET-MAD proposed structures, from a basin-hopping search of the registry and the outermost atoms' places, at one orientation of the electrode. Where it found several low ones, they were ranked by three DFT steps each, in a film of 6 cation planes whose middle was held as in the bulk. The whole stack's atoms and its third cell vector were then relaxed in r²SCAN+rVV10, with PET-MAD proposing the steps. Every other method is a single point on that structure. A barrier is the distance from the Fermi level to the film's band edge, extrapolated to its outermost cations along the straight line of the electrostatic potential at its middle's atoms, whose slope is the field. In a polar (001) fluorite that line is fitted with a tail from each face, which falls to 31% a plane, so its field is the one that the middle would have without the faces' distortions. r²SCAN+rVV10's edges are those of a crystal that repeats the film's middle, on a Γ-centred mesh and without spin–orbit coupling. Each other method's edges are those, moved by its difference from r²SCAN+rVV10 in the bulk. r²SCAN+rVV10, PBEsol, LDA and RPBE, whose gaps are too small, are each self-consistent in the whole stack. The values with HSE06's edges keep r²SCAN+rVV10's potential and Fermi level in the stack. The polarisation is the Berry phase of the crystal that repeats the middle, and the displacement field adds the electrons' response to the film's field, by PBEsol's optical permittivity. A layer's offset is null where it lacks a fifth or more of the bulk's anions. A contact is a pair within 1.2 times the sum of its covalent radii, and isn't a bond where anions lie between two metals.", "known_errors": "These ideal interfaces miss our marks against measured ones, which are rough, oxidised and full of defects. Our 52 barriers with HSE06's edges are a mean of 0.6 eV (28%) off, counting three that we couldn't calculate as wholly wrong, and their changes between electrodes 0.47 eV (94%), with 71% of signs right. In GaN the Fermi level always came out too near the valence band, by up to 1.2 eV. In our own tests, HSE06 in the whole stack differed from its edges alone by a mean of 0.15 eV, and by up to 0.7 (25%). An electrode twice as thick moved two stacks' barriers by up to 0.07 eV (3%), and Quantum ESPRESSO matched VASP's PBEsol barriers to a mean of 0.01 eV (under 1%). The barriers' changes on switching also miss our mark. Eight are a mean of 0.7 eV (130%) from measured ones, which is worse than guessing no change. SrRuO₃'s screening length on BaTiO₃ is 2.1 and 3.4 times two measured ones. An electrode twice as thick moved two stacks' changes by 0.05 eV (14 and 10%). The four built-in voltages that we checked against measurements were a mean of 1.3 V (about 190%) off, and two had the wrong sign. These energies have no measured values to be checked against. Faces of nearly the same energy can have very different barriers, and the search can miss a lower one. Between HfO₂, Hf₀.₅Zr₀.₅O₂ and ZrO₂ on one electrode, beyond the usual shift between those films, 30% of the barriers differed by over 0.25 eV (14% of their mean), and the worst by 2.5 eV, which can reverse the change on switching. So such a difference may come from the face that was found, and not from the film or electrode.", "numerical_checks": {"polarised_upwards": "The relaxation took 20 DFT points, and left a largest force of 0.039 eV/Å. With the faces' tails fitted, r²SCAN+rVV10's voltage across the film, as the top's barrier less the bottom's, is 0.61 V, where a plain line gives 0.64. A single point with spin ended with no moment over 0.05 µB. A finer k-mesh moves PBEsol's barriers by up to 0.041 eV (1.0% of its gap), and the voltage across the film from 0.644 to 0.590 V (by 8%).", "polarised_downwards": "The relaxation took 13 DFT points, and left a largest force of 0.037 eV/Å. With the faces' tails fitted, r²SCAN+rVV10's voltage across the film, as the top's barrier less the bottom's, is 1.10 V, where a plain line gives 0.65. A single point with spin ended with no moment over 0.05 µB. A finer k-mesh moves PBEsol's barriers by up to 0.018 eV (0.4% of its gap), and the voltage across the film from 1.086 to 1.060 V (by 2%)."}, "the_film's_bulk": {"lattice": "stress-free", "atoms_in_its_cell": 12, "that_cell's_r²SCAN+rVV10_edges_A": [5.245, 5.035, 5.057], "angles_deg": [90.0, 90.0, 90.0], "gaps_eV": {"r²SCAN+rVV10": 4.59, "PBEsol": 4.03, "LDA": 3.97, "RPBE": 4.14, "TASK": 5.33, "HSE06": 5.75}, "the_polar_phase's_r²SCAN+rVV10_polarisation_across_the_film_uC_per_cm2": 54.7, "its_PBEsol_optical_permittivity": 5.22}, "the_electrodes": {"crystal": "bcc Mo", "face": "Mo(110)", "r²SCAN+rVV10_bulk_a_b_c_A": [3.14, 3.14, 3.14], "principal_strains_to_fit_the_film_percent": [2.6, 0.7], "atomic_planes": 5, "atoms_in_its_first_plane": {"Mo": 11}}, "on_switching": {"about": "Each polarity has its own lowest interfaces, so these include any change in their bonding or registry, which a real electrode may not follow. The effective screening length is ε₀ times the barrier's change over the displacement field's, and is negative where that bonding outweighs the imperfect screening.", "the_bottom_electrode": {"electron_barrier_with_the_polarisation_pointing_away_less_towards_it_eV": {"r²SCAN+rVV10": 0.3, "PBEsol": 0.29, "LDA": 0.29, "RPBE": 0.3, "the_methods_agree_in_sign": "yes", "PBEsol_on_a_finer_k-mesh": 0.3}, "r²SCAN+rVV10_effective_screening_length_A": 0.026}, "the_top_electrode": {"electron_barrier_with_the_polarisation_pointing_away_less_towards_it_eV": {"r²SCAN+rVV10": 0.18, "PBEsol": 0.15, "LDA": 0.17, "RPBE": 0.13, "the_methods_agree_in_sign": "yes", "PBEsol_on_a_finer_k-mesh": 0.17}, "r²SCAN+rVV10_effective_screening_length_A": 0.016}, "built-in_voltage_as_the_top's_electron_barrier_less_the_bottom's_interpolated_to_no_displacement_field_V": {"r²SCAN+rVV10": 0.91, "PBEsol": 0.91, "LDA": 0.87, "RPBE": 0.95, "the_methods_agree_in_sign": "yes"}, "mean_of_the_two_electron_barriers_upwards_less_downwards_eV": {"r²SCAN+rVV10": 0.06, "PBEsol": 0.07, "LDA": 0.06, "RPBE": 0.08, "the_methods_agree_in_sign": "yes"}, "energy_polarised_upwards_less_downwards_J_per_m2": {"r²SCAN+rVV10": -0.38, "PBEsol": -0.25, "LDA": -0.34, "RPBE": -0.05, "the_methods_agree_in_sign": "yes", "PBEsol_on_a_finer_k-mesh": -0.24}, "r²SCAN+rVV10_voltage_on_the_top_electrode_that_would_make_both_equally_stable_to_first_order_V": 0.37}, "what_the_change_does": {"about": "These are against the same capacitor with no change. The changed face was searched afresh, so they include any change in its reconstruction or registry, which can outweigh a small change's own effect.", "without_the_change": "It stays polar, with 98% of the bulk's polarisation across its middle.", "polarised_upwards": {"outcome": "It stays polar, with 110% of the bulk's polarisation across its middle, though at a face it became distorted.", "shift_of_the_top's_electron_barrier_eV": {"r²SCAN+rVV10": 0.81, "PBEsol": 0.83, "LDA": 0.77, "RPBE": 0.87, "the_methods_agree_in_sign": "yes"}}, "polarised_downwards": {"outcome": "It stays polar, with 80% of the bulk's polarisation across its middle, though at a face it became distorted.", "shift_of_the_top's_electron_barrier_eV": {"r²SCAN+rVV10": 0.92, "PBEsol": 0.91, "LDA": 0.87, "RPBE": 0.94, "the_methods_agree_in_sign": "yes"}}}, "polarised_upwards": {"outcome": "It stays polar, with 110% of the bulk's polarisation across its middle, though at a face it became distorted.", "between_the_outermost_cation_planes_A": 17.05, "barriers_at_the_bottom_and_top_eV": {"HSE06's edges on r²SCAN+rVV10's line-up": {"for_electrons": [2.11, 2.73], "for_holes": [3.65, 3.04]}, "r²SCAN+rVV10": {"for_electrons": [1.69, 2.31], "for_holes": [2.92, 2.3]}, "PBEsol": {"for_electrons": [1.45, 2.09], "for_holes": [2.6, 1.95]}, "LDA": {"for_electrons": [1.39, 1.97], "for_holes": [2.6, 2.02]}, "RPBE": {"for_electrons": [1.51, 2.2], "for_holes": [2.65, 1.96]}, "PBEsol_on_a_finer_k-mesh": {"for_electrons": [1.46, 2.05], "for_holes": [2.58, 1.99]}}, "upward_field_in_the_film_MV_per_cm": {"r²SCAN+rVV10": 3.6, "PBEsol": 3.8, "LDA": 3.4, "RPBE": 4.0}, "r²SCAN+rVV10_in_the_middle": {"upward_polarisation_of_its_structure_at_no_field_uC_per_cm2": 60.3, "upward_displacement_field_uC_per_cm2": 62.0, "strain_across_the_film_percent": -0.1}, "r²SCAN+rVV10_cation_planes_from_the_bottom": {"height_A": [0.0, 2.5, 5.04, 7.56, 10.09, 12.61, 15.18, 17.05], "cations'_offset_above_their_layer's_anions_A": [null, 0.3, 0.31, 0.31, 0.32, 0.31, 0.3, null], "that_offset_in_the_bulk_A": [0.29, 0.29, 0.29, 0.29, 0.29, 0.29, 0.29, 0.29], "states_at_the_Fermi_level_per_eV_and_cation": [0.082, 0.0045, 0.00023, 2e-05, 4e-05, 0.00046, 0.0061, 0.014], "nearest_phase_of_each_pair_of_neighbouring_layers": ["polar upwards", "polar upwards", "polar upwards", "polar upwards", "polar upwards", "polar upwards", "distorted"], "cations'_mean_Bader_charge_e": [2.46, 2.67, 2.67, 2.67, 2.67, 2.67, 2.65, 1.69]}, "r²SCAN+rVV10_interfaces": {"bottom": {"outermost_cations_to_the_electrode's_first_plane_A": 2.81, "that_plane's_buckling_A": 0.27, "outermost_non-metals'_heights_beyond_those_cations_A": {"O": [1.17, 1.21, 1.25, 1.37, 1.38, 1.49]}, "contacts_from_the_film_to_the_electrode": [{"pair": "O–Mo", "per_nm2": 18.9, "shortest_and_mean_A": [2.06, 2.18]}, {"pair": "Hf–Mo", "per_nm2": 12.6, "shortest_and_mean_A": [2.95, 3.43]}, {"pair": "Zr–Mo", "per_nm2": 13.9, "shortest_and_mean_A": [2.95, 3.43]}], "Bader_charge_of_the_electrode's_nearer_half_e_per_nm2": 3.26, "outermost_non-metals'_mean_Bader_charges_e": {"O": -1.24}, "search": "PET-MAD relaxed 192 structures, and DFT tried 4. In J/m² over the chosen one they had 0.00, 0.04, 0.14, 0.15 in r²SCAN+rVV10, roughly, and 0.00, 0.05, 0.10, 0.11 on PET-MAD."}, "top": {"outermost_cations_to_the_electrode's_first_plane_A": 2.79, "that_plane's_buckling_A": 0.17, "contacts_from_the_film_to_the_electrode": [{"pair": "Mg–Mo", "per_nm2": 18.9, "shortest_and_mean_A": [2.96, 3.23]}], "the_film_is_reconstructed_here": "Its atoms under the outermost cations lie up to 0.6 Å from the bulk's sites.", "Bader_charge_of_the_electrode's_nearer_half_e_per_nm2": -2.9, "search": "PET-MAD relaxed 192 structures, and DFT tried 4. In J/m² over the chosen one they had 0.08, 0.00, 0.05, 0.19 in r²SCAN+rVV10, roughly, and -0.07, 0.00, 0.02, 0.04 on PET-MAD."}}, "r²SCAN+rVV10_structure": {"formula": "O90Hf21Zr21Mg6Mo55", "cell_A": [[5.245, 0.0, 0.0], [0.005, 15.105, 0.0], [-2.517, -5.44, 31.276]], "only_these_atoms_are_printed": "those from 0.7 Å inside the outermost cations' planes to 3.7 Å outside", "atoms_x_y_z_A": "Mo 3.39 13.05 -2.96; Mo 0.65 14.58 -2.95; Mo 2.09 6.23 -2.91; Mo 3.87 10.50 -2.87; Mo 4.91 4.91 -2.86; Mo 2.42 3.41 -2.75; Mo 0.95 11.77 -2.75; Mo 1.53 9.21 -2.75; Mo 2.98 0.69 -2.71; Mo 5.19 2.00 -2.69; Mo 4.36 7.55 -2.69; O 1.32 4.87 -1.49; O 3.37 9.07 -1.38; O 4.13 3.60 -1.37; O 0.70 13.35 -1.25; O 3.29 14.19 -1.21; O 0.63 8.22 -1.17; Hf 5.04 14.86 -0.05; Zr 2.42 7.53 -0.03; Hf 5.05 9.88 -0.02; Zr 2.41 12.59 -0.02; Zr 2.55 2.42 0.03; Hf 5.10 4.88 0.09; O 0.76 1.48 0.59; O 3.38 5.86 0.65; O 3.38 10.91 0.66; O 3.67 13.76 16.38; O 1.13 3.66 16.40; O 1.04 13.73 16.41; O 1.01 8.69 16.42; O 3.76 3.69 16.43; O 3.64 8.73 16.43; Mg 2.36 0.02 17.03; Mg 4.96 12.35 17.04; Mg 5.05 2.30 17.05; Mg 4.94 7.33 17.05; Mg 2.42 5.04 17.06; Mg 2.30 10.09 17.06; Mo 1.81 2.17 19.78; Mo 0.49 10.50 19.79; Mo 3.35 9.08 19.81; Mo 0.95 7.73 19.82; Mo 2.86 11.81 19.82; Mo 3.77 6.34 19.83; Mo 4.20 3.60 19.83; Mo 4.69 0.87 19.84; Mo 1.33 4.97 19.86; Mo 5.25 13.22 19.91; Mo 2.33 14.59 19.95"}}, "polarised_downwards": {"outcome": "It stays polar, with 80% of the bulk's polarisation across its middle, though at a face it became distorted.", "between_the_outermost_cation_planes_A": 17.48, "barriers_at_the_bottom_and_top_eV": {"HSE06's edges on r²SCAN+rVV10's line-up": {"for_electrons": [1.81, 2.91], "for_holes": [3.96, 2.86]}, "r²SCAN+rVV10": {"for_electrons": [1.39, 2.49], "for_holes": [3.22, 2.12]}, "PBEsol": {"for_electrons": [1.15, 2.24], "for_holes": [2.9, 1.81]}, "LDA": {"for_electrons": [1.09, 2.14], "for_holes": [2.9, 1.85]}, "RPBE": {"for_electrons": [1.21, 2.33], "for_holes": [2.95, 1.83]}, "PBEsol_on_a_finer_k-mesh": {"for_electrons": [1.16, 2.22], "for_holes": [2.89, 1.83]}}, "upward_field_in_the_film_MV_per_cm": {"r²SCAN+rVV10": 6.3, "PBEsol": 6.2, "LDA": 6.0, "RPBE": 6.4}, "r²SCAN+rVV10_in_the_middle": {"upward_polarisation_of_its_structure_at_no_field_uC_per_cm2": -43.6, "upward_displacement_field_uC_per_cm2": -40.7, "strain_across_the_film_percent": 0.2}, "r²SCAN+rVV10_cation_planes_from_the_bottom": {"height_A": [0.0, 2.51, 5.04, 7.57, 10.11, 12.65, 15.27, 17.48], "cations'_offset_above_their_layer's_anions_A": [null, -0.23, -0.25, -0.24, -0.24, -0.26, -0.43, null], "that_offset_in_the_bulk_A": [-0.29, -0.29, -0.29, -0.29, -0.29, -0.29, -0.29, -0.29], "states_at_the_Fermi_level_per_eV_and_cation": [0.17, 0.0076, 0.00059, 4.6e-05, 3.4e-05, 0.00043, 0.0043, 0.015], "nearest_phase_of_each_pair_of_neighbouring_layers": ["polar downwards", "polar downwards", "polar downwards", "polar downwards", "polar downwards", "polar downwards, but distorted", "distorted"], "cations'_mean_Bader_charge_e": [2.3, 2.66, 2.68, 2.68, 2.68, 2.67, 2.65, 1.69]}, "r²SCAN+rVV10_interfaces": {"bottom": {"outermost_cations_to_the_electrode's_first_plane_A": 2.6, "that_plane's_buckling_A": 0.32, "outermost_non-metals'_heights_beyond_those_cations_A": {"O": [0.31, 0.38, 0.53, 0.89, 0.91, 1.08]}, "contacts_from_the_film_to_the_electrode": [{"pair": "O–Mo", "per_nm2": 11.4, "shortest_and_mean_A": [2.11, 2.17]}, {"pair": "Hf–Mo", "per_nm2": 13.9, "shortest_and_mean_A": [2.8, 3.31]}, {"pair": "Zr–Mo", "per_nm2": 13.9, "shortest_and_mean_A": [2.82, 3.21]}], "the_film_is_reconstructed_here": "Its atoms under the outermost cations lie up to 1.2 Å from the bulk's sites.", "Bader_charge_of_the_electrode's_nearer_half_e_per_nm2": 0.62, "outermost_non-metals'_mean_Bader_charges_e": {"O": -1.26}, "search": "PET-MAD relaxed 192 structures, and DFT tried 4. In J/m² over the chosen one they had 0.17, 0.00, 0.04, 0.03 in r²SCAN+rVV10, roughly, and -0.03, 0.00, 0.01, 0.01 on PET-MAD."}, "top": {"outermost_cations_to_the_electrode's_first_plane_A": 2.81, "that_plane's_buckling_A": 0.24, "contacts_from_the_film_to_the_electrode": [{"pair": "O–Mo", "per_nm2": 11.4, "shortest_and_mean_A": [2.07, 2.13]}, {"pair": "Mg–Mo", "per_nm2": 16.4, "shortest_and_mean_A": [2.97, 3.19]}], "the_film_is_reconstructed_here": "Its atoms under the outermost cations lie up to 2.5 Å from the bulk's sites.", "Bader_charge_of_the_electrode's_nearer_half_e_per_nm2": 0.84, "search": "PET-MAD relaxed 192 structures, and DFT tried 3. In J/m² over the chosen one they had 0.00, 0.01, 0.08 in r²SCAN+rVV10, roughly, and 0.00, 0.03, 0.08 on PET-MAD."}}, "r²SCAN+rVV10_structure": {"formula": "Mg6O90Hf21Zr21Mo55", "cell_A": [[5.245, 0.0, 0.0], [0.005, 15.105, 0.0], [-0.42, 0.943, 31.551]], "only_these_atoms_are_printed": "those from 0.7 Å inside the outermost cations' planes to 3.7 Å outside", "atoms_x_y_z_A": "Mo 2.84 0.75 -2.75; Mo 5.23 2.14 -2.72; Mo 1.60 6.28 -2.64; Mo 1.28 8.98 -2.63; Mo 0.94 11.73 -2.62; Mo 2.24 3.48 -2.62; Mo 3.98 7.61 -2.60; Mo 3.86 10.38 -2.60; Mo 4.59 4.99 -2.54; Mo 0.55 14.47 -2.50; Mo 3.25 13.02 -2.43; O 4.02 1.28 -1.08; O 3.67 3.86 -0.91; O 3.83 8.96 -0.89; O 1.18 9.10 -0.53; O 0.66 14.50 -0.38; O 3.27 13.37 -0.31; Zr 2.47 5.33 -0.13; Zr 2.53 10.48 -0.12; Hf 5.21 7.62 -0.09; Hf 5.17 12.67 -0.01; Zr 2.55 0.13 0.08; Hf 4.99 2.66 0.27; Mg 2.62 2.51 17.10; Mg 5.24 0.03 17.47; Mg 2.84 7.51 17.54; Mg 4.84 10.33 17.58; Mg 0.22 5.43 17.58; Mg 2.18 12.25 17.61; O 1.99 8.59 18.98; O 2.94 3.04 18.99; O 4.62 14.11 19.04; Mo 1.80 4.46 20.19; Mo 0.46 12.64 20.22; Mo 0.92 9.97 20.22; Mo 4.64 3.17 20.25; Mo 1.32 7.11 20.27; Mo 3.71 8.66 20.28; Mo 2.91 13.99 20.28; Mo 4.30 5.90 20.35; Mo 3.34 11.34 20.36; Mo 2.26 1.64 20.37; Mo 0.04 0.39 20.43"}}, "run_times": ["r²SCAN+rVV10 relaxation of the film's bulk crystal in VASP (12 atoms): 974 s on 32 vCPUs (AMD EPYC).", "r²SCAN+rVV10, PBEsol, LDA, RPBE, TASK band edges of the film's bulk crystal in VASP (12 atoms): 110 s on 32 vCPUs (AMD EPYC).", "HSE06 band edges of the film's bulk crystal in VASP (12 atoms): 2,856 s on 32 vCPUs (AMD EPYC).", "r²SCAN+rVV10 Berry phases and PBEsol optical permittivity of the film's bulk crystal in VASP (12 atoms): 1,084 s on 32 vCPUs (AMD EPYC).", "r²SCAN+rVV10 relaxation of an electrode's bulk crystal in VASP (2 atoms): 164 s on 16 vCPUs (AMD EPYC).", "search for an interface's structure with the learned potential PET-MAD, 4 runs (121 to 127 atoms): 582 to 1,125 s each on 32 vCPUs (AMD EPYC).", "first relaxation of a capacitor with the learned potential PET-MAD, 17 runs (157 to 199 atoms): 15 to 34 s each on 8 vCPUs (AMD EPYC).", "r²SCAN+rVV10 relaxation of a capacitor in VASP, with steps from PET-MAD, 20 runs (157 to 199 atoms): 1,521 to 7,285 s each on 32 vCPUs (AMD EPYC, Intel Xeon).", "r²SCAN+rVV10 single point of a capacitor in VASP, with Bader charges by critic2, 3 runs (193 to 199 atoms): 1,894 to 2,092 s each on 32 vCPUs (AMD EPYC, Intel Xeon).", "PBEsol, LDA, RPBE single points of a capacitor in VASP, 3 runs (193 to 199 atoms): 1,573 to 3,528 s each on 32 vCPUs (AMD EPYC, Intel Xeon).", "PBEsol single point of a capacitor in VASP, 3 runs (193 to 199 atoms): 1,241 to 1,959 s each on 32 vCPUs (AMD EPYC, Intel Xeon).", "r²SCAN+rVV10 single point of a capacitor with spin in VASP, 3 runs (193 to 199 atoms): 3,208 to 4,545 s each on 32 vCPUs (AMD EPYC).", "single points of a capacitor in VASP, with no result, 2 runs: 1,692 to 1,859 s each on 32 vCPUs (AMD EPYC, Intel Xeon).", "r²SCAN+rVV10 band edges and Berry phase of a crystal that repeats the film's middle in VASP, 3 runs (12 atoms): 76 to 83 s each on 32 vCPUs (AMD EPYC, Intel Xeon).", "TASK single point of a capacitor in VASP (199 atoms): 3,344 s on 32 vCPUs (AMD EPYC)."]}